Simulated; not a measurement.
{"film": "amorphous In₂O₃", "defect": "none", "method": "Plane-wave PAW DFT in VASP 6.6.1, with the potentials In_d, Ga_d_GW, Zn, O and H, at 450 eV, in a periodic amorphous cell of about 72 metal atoms, made self-consistent at the one k-point (¼, ¼, ¼). Each run begins with a rough one in PBEsol, which in a charged cell gives a BRMIX warning, as it starts from neutral atoms. Every run is a single point at a structure that r²SCAN relaxed in our DFT code, in a cell that a learned potential had quenched. The O K edge is the absorption of X-rays by one O's 1s electron, in the dipole approximation, as the mean of three polarisations. The cell is made self-consistent, without spin, with a whole 1s electron or half of one taken from that O and from the cell, in the meta-GGA r²SCAN or LAK. With that density held, the empty levels are found at four special k-points. A line's energy is its level, plus the cost in total energy of the whole hole in the same functional, plus one constant for each method, which puts crystalline ZnO's highest peak at 537.6 eV, the median of seven published spectra, which span 1.1 eV. Lines are Gaussians, 1 eV wide at half height, and there are no vibrations or excitations of a second electron. Everything is for 528 to 548 eV. The edge is where the cross-section first reaches 0.25 Mb, the mean energy is weighted by it, and a peak is a maximum that stands out by 3% of the highest. An initial-state shift is the depth of r²SCAN's 1s level with no hole, less the mean in the perfect cell. The O were drawn at random. In, Ga and Zn count as bonded to O within 2.65, 2.35 and 2.5 Å, and to H within 2.45, 2.2 and 2.25, and H to O within 1.3.", "film's_making": "The film is modelled by 7 cubic, periodic and stoichiometric cells of 180 atoms, with no surface and no hydrogen of their own. A learned potential cooled each from a melt, at 30 K/ps from 1,900 to 700 K, at no pressure. Most compositions were cooled more slowly, but those like this one then tend to crystallise. 5 more of this film's cells were dropped for beginning to crystallise. r²SCAN relaxed the cells to zero pressure, though a cube keeps a shear stress of about 1 GPa, and aged them: it put a vacancy (neutral, and +2) or a proton at each O, or a hydride beside each metal atom, relaxed, undid that and relaxed again, and kept any form that was over 0.04 eV lower with no O–O or metal–metal bond. A wider search can still find lower ones. A sputtered or ALD film isn't made so, and its structure may differ.", "known_errors": "At three sites in r²SCAN with a whole hole, a 3×3×3 mesh in place of the four k-points changed the cross-section by 1% on average, and moved the edge and peaks by at most 0.1 eV, though a faint peak can come or go. No larger cell was tried, and no second code has repeated a spectrum.", "lab_check": "Six measured peaks of crystalline β-Ga₂O₃, In₂O₃ and Mg(OH)₂ were compared with our nearest ones. On the scale that we had fixed beforehand, from the highest peaks of ZnO and MgO, r²SCAN's with a whole hole were 1.0 eV off on average, or 30% of the peaks' spacing, which misses our bar of 15%. That matched different peaks of MgO, so after seeing the spectra we set the scale here on ZnO alone. On it the miss is 0.5 eV (15%) with a whole hole in either functional, which is no fresh test. Half a hole does as well on the oxides, but gives no separate first peak in the hydroxide. The heights weren't checked, and we found no measured spectrum of a film like these or of a defect.", "series": "O K edges: perfect cells of amorphous In₂O₃", "cell": {"name": "cell 3", "atoms": "In72 O108", "side_Å": 13.46, "film's_density_g/cm³": 6.77}, "atoms": [{"O": "atom 77", "neighbours_(and_how_many_O_each_metal_has)": "In at 2.06 Å (5 O), In at 2.26 Å (6 O), In at 2.33 Å (6 O), In at 2.37 Å (6 O)", "initial-state_shift_in_r²SCAN_eV": 0.09, "cross-section_in_Mb_at_every_0.5_eV_from_528_eV": {"r²SCAN, whole hole": "0.00 0.00 0.00 0.00 0.02 0.07 0.15 0.30 0.58 0.88 1.03 1.03 0.88 0.68 0.52 0.54 0.69 0.76 0.75 0.79 0.74 0.62 0.54 0.51 0.46 0.41 0.42 0.42 0.39 0.34 0.30 0.29 0.29 0.33 0.36 0.35 0.34 0.33 0.33 0.33 0.31"}, "peaks_in_eV_(and_Mb)": {"r²SCAN, whole hole": "533.2 (1.05), 537.6 (0.79), 545.1 (0.36)", "r²SCAN, half a hole": "533.3 (1.18), 537.5 (1.01), 544.8 (0.41)", "LAK, whole hole": "533.3 (1.00), 537.6 (0.75), 545.1 (0.35)"}, "edge_eV": {"r²SCAN, whole hole": 531.36, "r²SCAN, half a hole": 531.24, "LAK, whole hole": 531.34}, "mean_energy_eV": {"r²SCAN, whole hole": 538.03, "r²SCAN, half a hole": 538.12, "LAK, whole hole": 538.03}}, {"O": "atom 81", "neighbours_(and_how_many_O_each_metal_has)": "In at 2.12 Å (4 O), In at 2.14 Å (5 O), In at 2.17 Å (6 O)", "initial-state_shift_in_r²SCAN_eV": -0.21, "cross-section_in_Mb_at_every_0.5_eV_from_528_eV": {"r²SCAN, whole hole": "0.00 0.00 0.00 0.01 0.02 0.08 0.20 0.41 0.64 0.79 0.86 0.80 0.64 0.55 0.64 0.80 0.81 0.80 0.79 0.69 0.67 0.69 0.67 0.56 0.44 0.40 0.38 0.35 0.37 0.37 0.33 0.30 0.30 0.31 0.32 0.31 0.32 0.34 0.31 0.30 0.31"}, "peaks_in_eV_(and_Mb)": {"r²SCAN, whole hole": "533.1 (0.86), 535.7 (0.82), 538.6 (0.69), 546.4 (0.34)", "r²SCAN, half a hole": "532.9 (0.92), 536.4 (0.96), 538.6 (0.89), 545.9 (0.38)", "LAK, whole hole": "533.1 (0.82), 536.7 (0.79), 538.7 (0.66), 546.4 (0.33)"}, "edge_eV": {"r²SCAN, whole hole": 531.13, "r²SCAN, half a hole": 530.93, "LAK, whole hole": 531.1}, "mean_energy_eV": {"r²SCAN, whole hole": 538.02, "r²SCAN, half a hole": 538.12, "LAK, whole hole": 538.02}}, {"O": "atom 85", "neighbours_(and_how_many_O_each_metal_has)": "In at 2.11 Å (5 O), In at 2.12 Å (6 O), In at 2.13 Å (6 O), In at 2.34 Å (6 O)", "initial-state_shift_in_r²SCAN_eV": 0.44, "cross-section_in_Mb_at_every_0.5_eV_from_528_eV": {"r²SCAN, whole hole": "0.00 0.00 0.00 0.00 0.01 0.03 0.07 0.16 0.32 0.63 1.03 1.24 1.08 0.72 0.49 0.44 0.46 0.54 0.66 0.75 0.80 0.77 0.75 0.81 0.82 0.70 0.55 0.44 0.38 0.34 0.31 0.31 0.27 0.21 0.18 0.21 0.27 0.29 0.28 0.26 0.25"}, "peaks_in_eV_(and_Mb)": {"r²SCAN, whole hole": "533.5 (1.24), 538.0 (0.80), 539.8 (0.83), 546.4 (0.29)", "r²SCAN, half a hole": "533.6 (1.33), 539.7 (1.05), 546.0 (0.33)", "LAK, whole hole": "533.5 (1.18), 537.9 (0.77), 539.8 (0.80), 546.5 (0.29)"}, "edge_eV": {"r²SCAN, whole hole": 531.82, "r²SCAN, half a hole": 531.68, "LAK, whole hole": 531.81}, "mean_energy_eV": {"r²SCAN, whole hole": 538.11, "r²SCAN, half a hole": 538.26, "LAK, whole hole": 538.11}}, {"O": "atom 114", "neighbours_(and_how_many_O_each_metal_has)": "In at 2.07 Å (5 O), In at 2.11 Å (5 O), In at 2.14 Å (6 O)", "initial-state_shift_in_r²SCAN_eV": -0.09, "cross-section_in_Mb_at_every_0.5_eV_from_528_eV": {"r²SCAN, whole hole": "0.00 0.00 0.00 0.00 0.01 0.05 0.14 0.31 0.53 0.73 0.85 0.83 0.73 0.62 0.62 0.69 0.66 0.57 0.53 0.53 0.57 0.66 0.71 0.72 0.73 0.71 0.64 0.54 0.46 0.46 0.41 0.33 0.29 0.27 0.27 0.28 0.28 0.28 0.31 0.36 0.37"}, "peaks_in_eV_(and_Mb)": {"r²SCAN, whole hole": "533.2 (0.86), 535.6 (0.69), 540.0 (0.73)", "r²SCAN, half a hole": "533.3 (0.89), 535.4 (0.83), 540.2 (0.87)", "LAK, whole hole": "533.2 (0.82), 535.6 (0.67), 540.1 (0.70)"}, "edge_eV": {"r²SCAN, whole hole": 531.33, "r²SCAN, half a hole": 531.1, "LAK, whole hole": 531.29}, "mean_energy_eV": {"r²SCAN, whole hole": 538.38, "r²SCAN, half a hole": 538.49, "LAK, whole hole": 538.38}}, {"O": "atom 115", "neighbours_(and_how_many_O_each_metal_has)": "In at 2.06 Å (6 O), In at 2.11 Å (6 O), In at 2.17 Å (5 O)", "initial-state_shift_in_r²SCAN_eV": -0.4, "cross-section_in_Mb_at_every_0.5_eV_from_528_eV": {"r²SCAN, whole hole": "0.00 0.00 0.00 0.01 0.03 0.10 0.24 0.46 0.69 0.87 1.02 0.95 0.67 0.50 0.51 0.47 0.40 0.46 0.57 0.63 0.62 0.58 0.55 0.58 0.66 0.66 0.55 0.47 0.42 0.37 0.35 0.36 0.37 0.37 0.37 0.35 0.34 0.34 0.37 0.42 0.47"}, "peaks_in_eV_(and_Mb)": {"r²SCAN, whole hole": "533.1 (1.03), 537.6 (0.63), 540.2 (0.68)", "r²SCAN, half a hole": "533.2 (1.14), 537.5 (0.72), 540.2 (0.79)", "LAK, whole hole": "533.1 (1.01), 537.6 (0.60), 540.2 (0.64)"}, "edge_eV": {"r²SCAN, whole hole": 531.03, "r²SCAN, half a hole": 530.85, "LAK, whole hole": 530.98}, "mean_energy_eV": {"r²SCAN, whole hole": 538.38, "r²SCAN, half a hole": 538.37, "LAK, whole hole": 538.36}}, {"O": "atom 105", "neighbours_(and_how_many_O_each_metal_has)": "In at 1.99 Å (5 O), In at 2.06 Å (6 O), In at 2.11 Å (6 O)", "initial-state_shift_in_r²SCAN_eV": -0.57, "cross-section_in_Mb_at_every_0.5_eV_from_528_eV": {"r²SCAN, whole hole": "0.00 0.00 0.00 0.01 0.02 0.06 0.12 0.22 0.41 0.67 0.91 0.92 0.69 0.45 0.39 0.52 0.70 0.73 0.71 0.77 0.84 0.78 0.72 0.71 0.67 0.57 0.47 0.42 0.41 0.39 0.37 0.33 0.31 0.34 0.36 0.38 0.38 0.33 0.31 0.32 0.31"}, "peaks_in_eV_(and_Mb)": {"r²SCAN, whole hole": "533.2 (0.96), 538.0 (0.84), 545.7 (0.39)", "r²SCAN, half a hole": "533.3 (0.98), 536.0 (0.75), 537.9 (0.96), 539.8 (0.91), 545.3 (0.46)", "LAK, whole hole": "533.2 (0.91), 536.2 (0.71), 538.0 (0.81), 545.5 (0.38)"}, "edge_eV": {"r²SCAN, whole hole": 531.6, "r²SCAN, half a hole": 531.51, "LAK, whole hole": 531.56}, "mean_energy_eV": {"r²SCAN, whole hole": 538.54, "r²SCAN, half a hole": 538.74, "LAK, whole hole": 538.52}}, {"O": "atom 140", "neighbours_(and_how_many_O_each_metal_has)": "In at 2.11 Å (5 O), In at 2.11 Å (5 O), In at 2.15 Å (5 O), In at 2.30 Å (5 O)", "initial-state_shift_in_r²SCAN_eV": 0.7, "cross-section_in_Mb_at_every_0.5_eV_from_528_eV": {"r²SCAN, whole hole": "0.00 0.00 0.00 0.00 0.00 0.01 0.03 0.10 0.28 0.62 1.08 1.32 1.22 0.97 0.73 0.64 0.65 0.63 0.54 0.48 0.45 0.43 0.47 0.49 0.48 0.47 0.45 0.44 0.41 0.36 0.35 0.38 0.41 0.43 0.42 0.39 0.36 0.37 0.38 0.41 0.45"}, "peaks_in_eV_(and_Mb)": {"r²SCAN, whole hole": "533.5 (1.33), 539.5 (0.49), 544.6 (0.43)", "r²SCAN, half a hole": "533.8 (1.37), 539.2 (0.62), 544.6 (0.50)", "LAK, whole hole": "533.5 (1.31), 539.4 (0.46), 544.4 (0.42)"}, "edge_eV": {"r²SCAN, whole hole": 531.94, "r²SCAN, half a hole": 531.81, "LAK, whole hole": 531.91}, "mean_energy_eV": {"r²SCAN, whole hole": 538.44, "r²SCAN, half a hole": 538.49, "LAK, whole hole": 538.43}}, {"O": "atom 133", "neighbours_(and_how_many_O_each_metal_has)": "In at 2.06 Å (6 O), In at 2.06 Å (6 O), In at 2.10 Å (6 O)", "initial-state_shift_in_r²SCAN_eV": -0.6, "cross-section_in_Mb_at_every_0.5_eV_from_528_eV": {"r²SCAN, whole hole": "0.00 0.00 0.00 0.01 0.04 0.10 0.18 0.32 0.53 0.73 0.85 0.79 0.70 0.62 0.57 0.53 0.48 0.47 0.49 0.56 0.65 0.69 0.69 0.75 0.80 0.78 0.68 0.59 0.52 0.42 0.34 0.30 0.28 0.29 0.29 0.29 0.32 0.35 0.34 0.34 0.35"}, "peaks_in_eV_(and_Mb)": {"r²SCAN, whole hole": "533.1 (0.85), 540.2 (0.80)", "r²SCAN, half a hole": "533.7 (0.88), 540.2 (0.95)", "LAK, whole hole": "533.1 (0.83), 540.2 (0.74)"}, "edge_eV": {"r²SCAN, whole hole": 531.29, "r²SCAN, half a hole": 531.07, "LAK, whole hole": 531.28}, "mean_energy_eV": {"r²SCAN, whole hole": 538.49, "r²SCAN, half a hole": 538.61, "LAK, whole hole": 538.45}}], "mean_spectrum_of_those_atoms": {"cross-section_in_Mb_at_every_0.5_eV_from_528_eV": {"r²SCAN, whole hole": "0.00 0.00 0.00 0.01 0.02 0.06 0.14 0.29 0.50 0.74 0.95 0.99 0.83 0.64 0.56 0.58 0.60 0.62 0.63 0.65 0.67 0.65 0.64 0.64 0.63 0.59 0.52 0.46 0.42 0.38 0.35 0.32 0.31 0.32 0.32 0.32 0.33 0.33 0.33 0.34 0.35", "r²SCAN, half a hole": "0.00 0.00 0.01 0.02 0.05 0.10 0.19 0.33 0.50 0.74 0.97 1.05 0.92 0.75 0.68 0.69 0.71 0.72 0.73 0.78 0.79 0.76 0.77 0.79 0.79 0.74 0.67 0.61 0.53 0.47 0.42 0.39 0.38 0.38 0.38 0.38 0.37 0.36 0.37 0.38 0.38", "LAK, whole hole": "0.00 0.00 0.00 0.01 0.02 0.07 0.15 0.29 0.50 0.72 0.92 0.96 0.81 0.65 0.57 0.57 0.59 0.60 0.60 0.62 0.63 0.62 0.60 0.60 0.60 0.56 0.50 0.45 0.42 0.38 0.34 0.32 0.31 0.32 0.32 0.32 0.32 0.32 0.32 0.34 0.35"}, "peaks_in_eV_(and_Mb)": {"r²SCAN, whole hole": "533.3 (1.00), 537.9 (0.67)", "r²SCAN, half a hole": "533.4 (1.05), 539.6 (0.79)", "LAK, whole hole": "533.3 (0.97), 537.9 (0.64)"}, "edge_eV": {"r²SCAN, whole hole": 531.4, "r²SCAN, half a hole": 531.23, "LAK, whole hole": 531.37}, "mean_energy_eV": {"r²SCAN, whole hole": 538.3, "r²SCAN, half a hole": 538.4, "LAK, whole hole": 538.29}}, "run_times": ["r²SCAN ground state, with core levels and field gradients, in VASP (180 atoms): 461 s on 16 vCPUs (Intel Xeon).", "r²SCAN single point with a core hole, and its absorption at that density, in VASP, 8 runs (180 atoms): 1,334 to 3,681 s each on 16 vCPUs (AMD EPYC, Intel Xeon).", "r²SCAN single point with half a core hole, and its absorption at that density, in VASP, 8 runs (180 atoms): 1,550 to 2,448 s each on 16 vCPUs (AMD EPYC, Intel Xeon).", "LAK single point with a core hole, and its absorption at that density, in VASP, 8 runs (180 atoms): 1,723 to 3,225 s each on 16 vCPUs (AMD EPYC, Intel Xeon).", "LAK ground state, with core levels and field gradients, in VASP (180 atoms): 860 s on 16 vCPUs (Intel Xeon)."]}